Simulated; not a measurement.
{"conductor": "Ir (fcc)", "boundary": "Σ7 (321)[-111] symmetric tilt boundary", "disorientation_deg": 38.2, "guest": "Ta", "series": ["The resistance that guests add to the Σ7 (321)[-111] symmetric tilt boundary of Ir (fcc)", "The resistance that Ta adds to conductors' grain boundaries"], "method": "Landauer transmission at zero bias between two semi-infinite perfect crystals, from plane-wave PAW DFT in our DFT code, in r²SCAN, PBEsol, LAK (the meta-GGA of Lebeda, Aschebrock and Kümmel) and PBEsol+SOC (with spin–orbit coupling), all on one structure. The junction's potential comes from a slab of 94 atoms, with about 15 Å or more of each crystal, k-points that span 38 Å or more, a Gaussian smearing of 0.1 eV and no search for lower electronic states. Each crystal's potential comes from a bulk run of its own. The plane waves fade out smoothly around 570 eV in r²SCAN, 330 eV in PBEsol, 570 eV in LAK and 330 eV in PBEsol+SOC. The conductance per area, G, is averaged over the electrons' energies at 300 K, with the atoms at rest, and is summed over 533 inequivalent k-points in r²SCAN, which the program refined. With G₁ and G₂ the perfect crystals' ballistic conductances, the specific resistance is 1/G − (1/G₁ + 1/G₂)/2, a formula that takes the arriving electrons' directions to be randomised. 1 fΩ m² is 10⁻¹⁵ Ω m². Those sizes and methods are of the cell with 3.62 guests per nm². The clean boundary has the same cutoffs, in its own repeat.", "structure_found_by": "The clean boundary is flat, ordered and at 0 K. 1,725 trials on interatomic potentials, ranked by the learned potential PET-MAD, proposed its forms. r²SCAN relaxed the best in a periodic bicrystal, whose boundaries are about 13 Å apart, and this is the lowest that ended soundly, or the simplest that ties with it. It was then set between two perfect crystals at r²SCAN's lattice, which were held at the offset of that bicrystal's grains, and r²SCAN relaxed the 19 Å between them again, in a slab with about 7 Å or more of each. At 1.21 guests per nm², a learned potential proposed the guest's sites, r²SCAN relaxed 6 of them, and the lowest sound one was taken. Each denser cell starts from that site in a smaller repeat, with no new search, so it needn't be the lowest form at its coverage, and whether it would form wasn't calculated. Every cell was relaxed as a bicrystal with guests at one of its two boundaries, whose grains could part and slide, and then between perfect crystals as the clean one was. The guests are an ordered array, and not a random one. The dilute guest had no moment over 0.1 μB, so no cell has spin.", "tests": "On 15 ordered grain boundaries in 11 conductors, 25 Å of each crystal in the slab changed the resistance by at most 0.5%. Relaxing a region about 10 Å thicker around each of those boundaries changed its resistance by at most 2%. As a second code, SIESTA with TBtrans repeated 200 of our smaller ordered boundaries in PBEsol, on the same structures and by the same formula. Of those, 95 had a guest, and 183 were drawn at random. It gave no result on 2 more. Our DFT code's whole resistance differed from SIESTA's by a median 1.3%, and by at most 20%. In seven null tests, in which the guest was the host's own atom in a shaken supercell, the resistance came within 1.5% of the clean boundary's, and our margin for a real change is twice that. Without the refined run, what the guests add in the main method moved by a median 0.2% of the clean boundary's resistance, and by at most 3%, in 51 cells of 19 cases. A null test at copper's coherent twin was then 3.6% off, so without that run the margin is 7% at a boundary that reflects under a tenth.", "lab_check": "We found no usable measurement of what a known amount of an impurity adds to a boundary's resistance. On elemental metals' clean boundaries this method missed its lab check, as in earlier studies, since real polycrystals resisted up to several times as much.", "the_dilute_site": {"about": "In r²SCAN, PBEsol and RPBE, on r²SCAN's structures, scaled to each method's lattice, at a fixed length and at 0 K. A negative energy favours the boundary over the guest's lowest site in the bulk. In 20 tests, twice the area moved such an energy by about 0.04 eV on average (3 to 6% of the mean size), and by 0.2 eV at most. The lab check above isn't of these energies.", "sort": "in place of Ir", "distance_from_the_boundary's_plane_A": 1.82, "segregation_energy_eV": {"r²SCAN": -0.16, "PBEsol": -0.19, "RPBE": -0.16}}, "by_coverage": [{"guests_per_nm2": 1.21, "guests'_spacing_along_their_rows_and_between_those_A": [8.6, 9.6], "doubts": ["Some of these results are doubtful; see the notes after them."], "results": {"r²SCAN": {"specific_resistance_fOhm_m2": 0.788, "conductance_per_fOhm_m2": 0.7767, "perfect_crystal's_ballistic_conductance_per_fOhm_m2": 2.0, "percent_of_channels_reflected": 61.2, "program's_estimate_of_the_k_sum's_error_in_the_conductance_percent": 1.0}, "PBEsol": {"specific_resistance_fOhm_m2": 0.756, "conductance_per_fOhm_m2": 0.7992, "perfect_crystal's_ballistic_conductance_per_fOhm_m2": 2.02, "percent_of_channels_reflected": 60.4, "program's_estimate_of_the_k_sum's_error_in_the_conductance_percent": 1.0}, "LAK": {"specific_resistance_fOhm_m2": 0.85, "conductance_per_fOhm_m2": 0.7365, "perfect_crystal's_ballistic_conductance_per_fOhm_m2": 1.97, "percent_of_channels_reflected": 62.6, "program's_estimate_of_the_k_sum's_error_in_the_conductance_percent": 0.9}, "PBEsol+SOC": {"specific_resistance_fOhm_m2": 0.78, "conductance_per_fOhm_m2": 0.7676, "perfect_crystal's_ballistic_conductance_per_fOhm_m2": 1.91, "percent_of_channels_reflected": 59.9, "program's_estimate_of_the_k_sum's_error_in_the_conductance_percent": 0.9}}, "clean_boundary's_specific_resistance_fOhm_m2": {"r²SCAN": 0.755, "PBEsol": 0.724, "LAK": 0.816, "PBEsol+SOC": 0.743}, "added_resistance_fOhm_m2": {"r²SCAN": 0.033, "PBEsol": 0.032, "LAK": 0.034, "PBEsol+SOC": 0.037}, "added_as_percent_of_the_clean": {"r²SCAN": 4, "PBEsol": 4, "LAK": 4, "PBEsol+SOC": 5}, "agreement": "All 4 methods with a value have it raise the resistance, by 4% to 5%.", "in_r²SCAN": {"guest's_neighbours_within_1.25_times_its_shortest_bonds_A": {"Ir": [2.65, 2.66, 2.7, 2.71, 2.77, 2.77, 2.78, 2.78, 2.78, 2.84, 2.9, 3.07]}, "widening_over_the_clean_boundary_A": 0.02, "grains'_slide_from_the_start_A": 0.06, "largest_change_in_a_distance_under_3.5_A_from_the_start_A": 0.03, "guest's_Bader_charge_e": 1.79}, "notes_on_the_results": {"doubts": ["In r²SCAN and PBEsol and LAK and PBEsol+SOC this cell or the clean one lacks the second, refined self-consistent run, so their difference is less sure."]}}, {"guests_per_nm2": 3.62, "guests'_spacing_along_their_rows_and_between_those_A": [4.7, 5.9], "doubts": ["Some of these results are doubtful; see the notes after them."], "results": {"r²SCAN": {"specific_resistance_fOhm_m2": 0.862, "conductance_per_fOhm_m2": 0.7349, "perfect_crystal's_ballistic_conductance_per_fOhm_m2": 2.01, "percent_of_channels_reflected": 63.4, "program's_estimate_of_the_k_sum's_error_in_the_conductance_percent": 0.8}, "PBEsol": {"specific_resistance_fOhm_m2": 0.827, "conductance_per_fOhm_m2": 0.7559, "perfect_crystal's_ballistic_conductance_per_fOhm_m2": 2.02, "percent_of_channels_reflected": 62.5, "program's_estimate_of_the_k_sum's_error_in_the_conductance_percent": 0.8}, "LAK": {"specific_resistance_fOhm_m2": 0.923, "conductance_per_fOhm_m2": 0.6994, "perfect_crystal's_ballistic_conductance_per_fOhm_m2": 1.97, "percent_of_channels_reflected": 64.6, "program's_estimate_of_the_k_sum's_error_in_the_conductance_percent": 0.9}, "PBEsol+SOC": {"specific_resistance_fOhm_m2": 0.864, "conductance_per_fOhm_m2": 0.7209, "perfect_crystal's_ballistic_conductance_per_fOhm_m2": 1.91, "percent_of_channels_reflected": 62.3, "program's_estimate_of_the_k_sum's_error_in_the_conductance_percent": 0.9}}, "clean_boundary's_specific_resistance_fOhm_m2": {"r²SCAN": 0.755, "PBEsol": 0.724, "LAK": 0.816, "PBEsol+SOC": 0.743}, "added_resistance_fOhm_m2": {"r²SCAN": 0.107, "PBEsol": 0.103, "LAK": 0.107, "PBEsol+SOC": 0.121}, "added_as_percent_of_the_clean": {"r²SCAN": 14, "PBEsol": 14, "LAK": 13, "PBEsol+SOC": 16}, "agreement": "All 4 methods with a value have it raise the resistance, by 13% to 16%.", "in_r²SCAN": {"guest's_neighbours_within_1.25_times_its_shortest_bonds_A": {"Ir": [2.62, 2.64, 2.75, 2.76, 2.76, 2.79, 2.79, 2.81, 2.82, 2.87, 2.95, 3.04]}, "widening_over_the_clean_boundary_A": 0.06, "grains'_slide_from_the_start_A": 0.28, "largest_change_in_a_distance_under_3.5_A_from_the_start_A": 0.16, "guest's_Bader_charge_e": 1.77}, "notes_on_the_results": {"doubts": ["In r²SCAN and PBEsol and LAK and PBEsol+SOC this cell or the clean one lacks the second, refined self-consistent run, so their difference is less sure."]}}], "the_boundary": {"about": "In r²SCAN, for the clean boundary in the periodic bicrystal. A bond joins atoms within 3.28 Å. An atom is disturbed if its neighbours lie, as a root mean square, over a tenth of the shortest bond from their places in either grain.", "lattice_constants_A": [3.845, 3.845, 3.845], "energy_J_m2": 1.521, "excess_volume_A3_per_A2": 0.28, "repeat's_area_A2": 27.7, "the_boundary's_plane_is": "a glide plane", "disturbed_atoms_per_nm2": 36.2, "net_bonds_missing_per_nm2": 28.9, "shortest_distances_A": {"bicrystal": {"Ir–Ir": 2.52}, "bulk": {"Ir–Ir": 2.72}}}, "structure_at_3.62_guests_per_nm2": {"guest's_place_among_the_atoms_between_counted_from_0": 14, "repeat_in_the_plane_A": [[4.4398, 4.1531, 0.0], [-2.2199, 4.1531, 0.0]], "lower_crystal": {"fills_the_heights_below_A": 3.225, "vectors_A": [[-2.2199, 4.1531, 0.0], [-4.4398, -4.1531, 0.0], [0.0, -2.6698, 0.5138]], "atoms_A": [["Ir", -0.551, 5.479, 6.051]]}, "atoms_between_A": [["Ir", 1.666, 2.218, 3.475], ["Ir", -0.558, 3.697, 4.0], ["Ir", -0.543, 1.035, 4.514], ["Ir", 1.664, 6.666, 5.028], ["Ir", 1.668, 4.003, 5.514], ["Ir", -0.549, 5.479, 6.05], ["Ir", -0.554, 2.789, 6.571], ["Ir", 3.892, 4.295, 7.08], ["Ir", 1.651, 5.765, 7.575], ["Ir", 1.677, 3.104, 8.125], ["Ir", -0.517, 4.627, 8.644], ["Ir", -0.526, 1.924, 9.169], ["Ir", 1.703, 7.562, 9.629], ["Ir", 1.668, 4.901, 10.109], ["Ta", 1.683, 2.212, 10.853], ["Ir", -0.579, 3.76, 11.168], ["Ir", 3.689, 4.953, 11.753], ["Ir", 1.742, 6.644, 12.157], ["Ir", 0.337, 2.55, 13.239], ["Ir", 0.189, 5.097, 13.521], ["Ir", 2.569, 3.781, 14.007], ["Ir", 2.519, 6.387, 14.676], ["Ir", 0.278, 0.765, 15.155], ["Ir", 0.289, 3.448, 15.657], ["Ir", 0.289, 6.112, 16.153], ["Ir", 2.498, 4.612, 16.669], ["Ir", 2.508, 7.296, 17.202], ["Ir", 0.285, 1.661, 17.71], ["Ir", 0.285, 4.338, 18.229], ["Ir", 2.511, 2.85, 18.723], ["Ir", 2.499, 5.515, 19.251], ["Ir", -1.939, 4.036, 19.762], ["Ir", 0.283, 2.55, 20.263], ["Ir", 0.283, 5.223, 20.797], ["Ir", 2.499, 3.738, 21.296], ["Ir", 2.507, 6.411, 21.817]], "upper_crystal": {"fills_the_heights_above_A": 22.073, "vectors_A": [[2.2199, -4.1531, 0.0], [4.4398, 4.1531, 0.0], [0.0, 2.6698, 0.5138]], "atoms_A": [["Ir", 2.507, 5.516, 19.247]]}}, "run_times": ["r²SCAN relaxation between two leads, in our DFT code (64 atoms): 19 s on one H200.", "r²SCAN relaxation of a bicrystal and its third vector, in our DFT code (144 atoms): 22 s on one H100.", "r²SCAN relaxation of a bicrystal and its third vector, in our DFT code (144 atoms): 160 s on 32 vCPUs (AMD EPYC 9755).", "r²SCAN relaxation between two leads, in our DFT code, 2 runs (64 to 192 atoms): 19 to 46 s each on one H100.", "r²SCAN transmission in our DFT code (282 atoms): 510 s on one H100.", "PBEsol transmission in our DFT code (282 atoms): 360 s on one H100.", "LAK transmission in our DFT code (282 atoms): 525 s on one H100.", "PBEsol+SOC transmission in our DFT code, 3 runs (94 to 282 atoms): 226 to 3,337 s each on one H100.", "r²SCAN transmission in our DFT code, 2 runs (94 atoms): 962 to 1,528 s each on 32 vCPUs (AMD EPYC, AMD EPYC 9755).", "PBEsol transmission in our DFT code, 2 runs (94 atoms): 555 to 1,118 s each on 32 vCPUs (AMD EPYC, AMD EPYC 9755).", "LAK transmission in our DFT code, 2 runs (94 atoms): 661 to 1,064 s each on 32 vCPUs (AMD EPYC).", "r²SCAN relaxation of a bicrystal and its third vector, in our DFT code, 2 runs (48 atoms): 71 to 140 s each on 16 vCPUs (Intel Xeon, Intel Xeon 6975P-C)."]}